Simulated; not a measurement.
{"material": "Si/Ge on Si₀.₅Ge₀.₅(001)", "family": "junctions of silicon, germanium and tin", "design": {"substrate": "Si0.5Ge0.5", "face": "001", "first": "Si", "second": "Ge"}, "junction": "Si/Ge on Si₀.₅Ge₀.₅(001)", "substrate": "Si0.5Ge0.5", "face": "001", "method": "VASP. Each layer is strained to the substrate's lattice and relaxed in r²SCAN+rVV10. Its band edges are HSE06's, plus the shift that spin–orbit coupling gives the valence edge in r²SCAN. A superlattice of the two, relaxed in r²SCAN, lines them up. An alloy's conduction edge is the centre of its lowest unfolded valley.", "check_against_measurements": {"summary": "Against 19 measured junctions on (001), the barrier for holes missed by 0.10 eV on average, which passed narrowly. Most were measured by only one laboratory each, 17 have pure silicon as one side, and only three differ in tin, by up to 10%. The four barriers for electrons all join silicon to alloys with at most 35% germanium, so those in germanium-rich or tin alloys are unchecked, as are junctions of germanium with its tin alloys, the (110) face and the gaps.", "properties": {"barrier for holes": {"bar": "met", "least_change_taken_as_resolved": "0.2 eV"}, "barrier for electrons": {"bar": "missed, with only four measured junctions against the six needed, though those were 0.05 eV off on average", "least_change_taken_as_resolved": "0.2 eV"}}}, "limits": "The atoms are at rest and the interfaces abrupt. Each layer is taken as coherent and uniform, whether or not it could be grown so. This method's gaps are mostly too small, by up to about 0.3 eV in cubic III–V compounds, 0.5 in cubic II–VI ones and 0.9 in ZnO, so it can close a narrow gap that is really open.", "definition": "A barrier is the step in energy that a carrier meets in passing from the first layer into the second, as the mean of the superlattice's two interfaces. For electrons it is the second layer's conduction edge less the first's, and for holes the first layer's valence edge less the second's.", "barriers_eV": {"HSE06": {"electrons": 0.674, "holes": -0.69}, "HSE06 with spin–orbit coupling": {"electrons": 0.674, "holes": -0.785}}, "alignment_as_calculated": "of type II, with electrons in the first layer and holes in the second, whose edges lie 0.01 eV apart (within the method's error of touching)", "first_layer": {"material": "Si", "cell": "four atoms", "unstrained_a_by_Vegards_law_A": 5.432, "mean_strain_in_plane_percent": 2.01, "strain_along_growth_axis_percent": -1.54, "mean_tensile_stress_in_plane_GPa": 3.5, "mean_bond_lengths_A": {"Si–Si": 2.372}, "band_gap_eV": {"HSE06": 0.794, "HSE06 with spin–orbit coupling": 0.793}, "HSE06_valleys_above_conduction_edge_eV": {"Δ": [0.33, 0.33, -0.0], "X": [0.47, 0.47, 0.18], "L": [1.13, 1.13, 1.13, 1.13], "Γ": [2.26]}, "r2SCAN_splitting_of_top_two_valence_bands_eV": 0.239, "structure_before_relaxing": {"cell_A": [[3.918, 0.0, 0.0], [0.0, 3.918, 0.0], [0.0, 0.0, 5.332]], "symbols": ["Si", "Si", "Si", "Si"], "positions_A": [[0.0, 0.0, 0.666], [1.959, 0.0, 1.999], [1.959, 1.959, 3.332], [0.0, 1.959, 4.665]]}, "structure_after_relaxing": {"cell_A": [[3.918, 0.0, 0.0], [0.0, 3.918, 0.0], [0.0, 0.0, 5.348]], "symbols": ["Si", "Si", "Si", "Si"], "positions_A": [[-0.0, 0.0, 0.669], [1.959, -0.0, 2.006], [1.959, 1.959, 3.343], [0.0, 1.959, 4.68]]}}, "second_layer": {"material": "Ge", "cell": "four atoms", "unstrained_a_by_Vegards_law_A": 5.65, "mean_strain_in_plane_percent": -1.93, "strain_along_growth_axis_percent": 1.45, "mean_tensile_stress_in_plane_GPa": -3.0, "mean_bond_lengths_A": {"Ge–Ge": 2.427}, "band_gap_eV": {"HSE06": 0.778, "HSE06 with spin–orbit coupling": 0.681}, "HSE06_valleys_above_conduction_edge_eV": {"L": [0.0, 0.0, 0.0, 0.0], "Δ": [0.03, 0.03, 0.36], "X": [0.25, 0.25, 0.54], "Γ": [0.27]}, "r2SCAN_splitting_of_top_two_valence_bands_eV": 0.123, "structure_before_relaxing": {"cell_A": [[3.918, 0.0, 0.0], [0.0, 3.918, 0.0], [0.0, 0.0, 5.754]], "symbols": ["Ge", "Ge", "Ge", "Ge"], "positions_A": [[0.0, 0.0, 0.719], [1.959, 0.0, 2.158], [1.959, 1.959, 3.597], [0.0, 1.959, 5.035]]}, "structure_after_relaxing": {"cell_A": [[3.918, 0.0, 0.0], [0.0, 3.918, 0.0], [0.0, 0.0, 5.732]], "symbols": ["Ge", "Ge", "Ge", "Ge"], "positions_A": [[0.0, -0.0, 0.716], [1.959, 0.0, 2.149], [1.959, 1.959, 3.582], [-0.0, 1.959, 5.015]]}}, "superlattice_before_relaxing": {"cell_A": [[3.918, 0.0, 0.0], [0.0, 3.918, 0.0], [0.0, 0.0, 33.241]], "symbols": ["Si", "Si", "Si", "Si", "Si", "Si", "Si", "Si", "Si", "Si", "Si", "Si", "Ge", "Ge", "Ge", "Ge", "Ge", "Ge", "Ge", "Ge", "Ge", "Ge", "Ge", "Ge"], "positions_A": [[0.0, 0.0, 0.669], [1.959, 0.0, 2.006], [1.959, 1.959, 3.343], [0.0, 1.959, 4.68], [0.0, 0.0, 6.017], [1.959, 0.0, 7.354], [1.959, 1.959, 8.691], [0.0, 1.959, 10.028], [0.0, 0.0, 11.365], [1.959, 0.0, 12.702], [1.959, 1.959, 14.039], [0.0, 1.959, 15.377], [0.0, 0.0, 16.762], [1.959, 0.0, 18.195], [1.959, 1.959, 19.628], [0.0, 1.959, 21.061], [0.0, 0.0, 22.494], [1.959, 0.0, 23.927], [1.959, 1.959, 25.36], [0.0, 1.959, 26.793], [0.0, 0.0, 28.226], [1.959, 0.0, 29.658], [1.959, 1.959, 31.092], [0.0, 1.959, 32.524]]}, "superlattice_after_relaxing": {"cell_A": [[3.918, 0.0, 0.0], [0.0, 3.918, 0.0], [0.0, 0.0, 33.241]], "symbols": ["Si", "Si", "Si", "Si", "Si", "Si", "Si", "Si", "Si", "Si", "Si", "Si", "Ge", "Ge", "Ge", "Ge", "Ge", "Ge", "Ge", "Ge", "Ge", "Ge", "Ge", "Ge"], "positions_A": [[-0.0, -0.0, 0.681], [1.959, -0.0, 2.01], [1.959, 1.959, 3.346], [-0.0, 1.959, 4.682], [-0.0, -0.0, 6.018], [1.959, -0.0, 7.354], [1.959, 1.959, 8.691], [0.0, 1.959, 10.027], [0.0, 0.0, 11.363], [1.959, 0.0, 12.699], [1.959, 1.959, 14.035], [0.0, 1.959, 15.364], [0.0, 0.0, 16.744], [1.959, 0.0, 18.185], [1.959, 1.959, 19.619], [-0.0, 1.959, 21.054], [-0.0, 0.0, 22.49], [1.959, -0.0, 23.925], [1.959, 1.959, 25.361], [0.0, 1.959, 26.796], [0.0, -0.0, 28.232], [1.959, -0.0, 29.667], [1.959, 1.959, 31.101], [-0.0, 1.959, 32.542]]}, "run_times": ["r²SCAN+rVV10 relaxation of a strained layer in VASP, 2 runs (4 atoms): 91 to 169 s each on 16 vCPUs (AMD EPYC, Intel Xeon).", "r²SCAN and HSE06 levels of a strained layer in VASP, 2 runs (4 atoms): 33 to 235 s each on 16 vCPUs (AMD EPYC).", "r²SCAN levels of a strained layer, without and with spin–orbit coupling, in VASP, 2 runs (4 atoms): 32 to 37 s each on 16 vCPUs (AMD EPYC).", "r²SCAN relaxation of the superlattice in VASP (24 atoms): 319 s on 16 vCPUs (AMD EPYC)."]}